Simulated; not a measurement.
{"formula": "Ta3B4", "space_group": "Immm", "property": "plasma frequency and Fermi velocity", "method": {"name": "r²SCAN", "program": "The DFT code and BoltzTraP2 26.3.1", "known_error": "In our tests on 28 metals, its plasma frequencies missed the measured ones by 13% in the median and were mostly too high, most of all in the magnets Fe and FeSn, at 1.7 and 2.6 times the measured."}, "notes": ["BoltzTraP2 interpolated the bands from 1163 irreducible k-points. The sums over the Fermi surface are at 300 K, without spin–orbit coupling. The plasma frequency is Drude's, unscreened. All electrons are taken to have one mean free path λ, which isn't calculated. Correlations that make electrons heavier are left out."], "values": {"plasma_frequency_eV": 6.03, "rms_fermi_velocity_1e5_m_per_s": 7.71, "resistivity_times_mean_free_path_1e-16_ohm_m2": 10.8, "lowest_plasma_frequency_eV": 5.58, "highest_plasma_frequency_eV": 6.59, "resistivity_times_mean_free_path_along_best_axis_1e-16_ohm_m2": 8.93, "resistivity_times_mean_free_path_along_worst_axis_1e-16_ohm_m2": 13.0}, "structure": {"cell": {"a": 3.134, "b": 3.285, "c": 14.01}, "sites": [["Ta", "2a", 0, 0, 0], ["Ta", "4j", 0.5, 0, 0.1852], ["B", "4i", 0, 0, 0.4358], ["B", "4j", 0.5, 0, 0.3666]], "relaxed_in": "r²SCAN", "starting_structure": "a calculated one from the Materials Project"}, "ground_state": {"method": "r²SCAN", "program": "dft", "energy_above_hull_meV_per_atom": 0, "magnetic_order": "none"}, "notes_on_the_results": {"notes": ["The plasma frequency is 6.59 eV along a, 5.86 along b and 5.58 along c, with a root mean square of 6.03.", "The resistivity times λ is 8.93 × 10⁻¹⁶ Ω m² along a, 11.4 along b and 13.0 along c, with a harmonic mean of 10.8."]}, "run_times": {"this_property": ["r²SCAN single point with band energies, 3 runs (7 atoms, 640 k-points): from 7 s to 14 s (both of those: bands at 320 k-points) on 4 vCPUs, summing to 32 s.", "r²SCAN single point with band energies, 2 runs (7 atoms, 640 k-points): 7 s (bands at 484 k-points) and 9 s (bands at 1,163 k-points) on 16 vCPUs (AMD EPYC).", "BoltzTraP2, band interpolation and Boltzmann transport, 3 runs (7 atoms, 4 bands): from 10 s (192 irreducible k-points) to 14 s (1,163 irreducible k-points) on 4 vCPUs (Intel Xeon), summing to 35 s.", "Together these used 8.7 vCPU-minutes."]}}